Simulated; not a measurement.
{"formula": "K2Au(IO3)5", "space_group": "Cmc2_1", "property": "relaxed structure and formation energy", "method": {"name": "r²SCAN", "program": "dft", "known_error": "On oxides and halides in our tests, it missed measured formation enthalpies by 0.07 eV per atom and volumes by 1% on average. Its competing phases and elements may have used any of our builds. Put on one zero, their energies agreed within 0.13 meV per atom in nine of ten, but about one magnetic run in fifty ended in another state."}, "notes": ["A learned potential took the relaxation's first steps, and DFT finished it. No distortion of lower symmetry was looked for, except any that an order of spins or orbitals brings, so the crystal may be unstable against one.", "The values with spin–orbit coupling rest on a further run, with no atom moved. All the others leave it out.", "The hull is built from a list of measured and predicted phases of these elements, in the same method. Most of those were relaxed by a learned potential and then loosely by DFT, which in a few left the potential's cell as it was.", "In our tests the cohesive energies of 22 transition metals missed by 0.4 eV per atom on average, and a compound carries its elements' errors in proportion.", "A label such as I1 counts that element's sites, in the structure's order.", "The formation energy is relative to bcc K, fcc Au, solid I₂ and O₂ molecules.", "Our list of phases has no other structure of this formula, so none was compared.", "In our tests on compounds of Rh, Ir, Pd, Pt or Au with oxygen or a halogen, the gap in r²SCAN was typically 30 to 50% narrower than HSE06's, which may itself be too wide."], "values": {"formation_energy_eV_per_atom": -0.587, "energy_above_hull_meV_per_atom": 0, "cohesive_energy_eV_per_atom": 2.94, "band_gap_eV": 2.41, "gap_is_direct": false, "least_direct_gap_eV": 2.48, "density_g_per_cm3": 4.87, "volume_Å3_per_atom": 17.04, "magnetic_order": "none", "formation_energy_with_spin_orbit_eV_per_atom": -0.578, "band_gap_with_spin_orbit_eV": 2.44, "least_direct_gap_with_spin_orbit_eV": 2.48, "dimensions_of_bonding": 3, "is_polar": true, "nearest_neighbours_Å": {"I–O": 1.8, "Au–O": 1.99, "K–O": 2.76}, "neighbours": {"K": "8 O at 2.76 to 3.18 Å [1 more O at 3.52 Å]", "Au": "4 O (3 at 1.99 and 1 at 2.00 Å) [AuO₄ square]", "I1, I2, I3 and I4": "3 O at 1.80 to 1.91 Å [IO₃ trigonal pyramid]", "O1": "1 I at 1.90 Å and 1 Au at 1.99 Å (I–O–Au 120°)", "O2": "1 I at 1.90 Å, 1 Au at 2.00 Å (I–O–Au 114°) and 2 K at 3.08 Å", "O3": "1 I at 1.81 Å and 2 K at 3.18 Å", "O4, O5, O6, O7 and O8": "1 I at 1.80 to 1.82 Å and 1 K at 2.76 to 2.88 Å", "O9": "1 I at 1.91 Å, 1 Au at 1.99 Å (I–O–Au 119°) and 1 K at 2.96 Å"}, "shortest_distances_of_other_pairs_Å": {"K–Au": 3.98}, "lowest_mixture_of_other_formulas": [{"formula": "KAu(IO3)4", "space_group": "P1", "share_of_atoms": 0.783, "formation_energy_eV_per_atom": -0.458, "structure_is_from": "the Materials Project"}, {"formula": "KIO3", "space_group": "P1", "share_of_atoms": 0.217, "formation_energy_eV_per_atom": -0.995, "structure_is_from": "the Materials Project"}], "energy_above_that_mixture_meV_per_atom": -13}, "structure": {"cell": {"a": 11.575, "b": 11.733, "c": 11.542}, "sites": [["K", "8b", 0.2301, 0.2383, 0], ["Au", "4a", 0, 0.0119, 0.1127], ["I", "4a", 0, 0.2388, 0.2763], ["I", "4a", 0, 0.256, 0.7199], ["I", "4a", 0, 0.501, 0.991], ["I", "8b", 0.2433, 0.4831, 0.2432], ["O", "4a", 0, 0.1567, 0.5901], ["O", "4a", 0, 0.1821, 0.122], ["O", "4a", 0, 0.3635, 0.919], ["O", "8b", 0.1169, 0.3422, 0.6643], ["O", "8b", 0.1189, 0.4298, 0.4147], ["O", "8b", 0.1206, 0.1582, 0.3307], ["O", "8b", 0.1454, 0.3931, 0.1623], ["O", "8b", 0.1586, 0.1203, 0.8036], ["O", "8b", 0.1715, 0.0159, 0.1057]], "relaxed_in": "r²SCAN", "before_relaxation": {"source": "a calculated one from the Materials Project", "space_group": "Cmc2_1", "cell": {"a": 11.762, "b": 11.921, "c": 11.871}, "sites": [["K", "8b", 0.2316, 0.238, 0], ["Au", "4a", 0, 0.0096, 0.1161], ["I", "4a", 0, 0.2369, 0.2761], ["I", "4a", 0, 0.2573, 0.7205], ["I", "4a", 0, 0.4991, 0.9876], ["I", "8b", 0.2438, 0.4815, 0.2431], ["O", "4a", 0, 0.1589, 0.5922], ["O", "4a", 0, 0.18, 0.1245], ["O", "4a", 0, 0.3609, 0.9192], ["O", "8b", 0.1167, 0.3424, 0.6657], ["O", "8b", 0.1192, 0.4324, 0.4135], ["O", "8b", 0.1202, 0.1582, 0.3315], ["O", "8b", 0.1467, 0.3923, 0.163], ["O", "8b", 0.1579, 0.1202, 0.8041], ["O", "8b", 0.1716, 0.0142, 0.1076]]}}, "notes_on_the_results": {"notes": ["Through its 4 O, Au shares corners with 4 I. Through their 3 O, I1, I2 and I4 each share a corner with 1 Au. Through its 3 O, I3 shares no corner. That count leaves out K.", "The relaxed crystal is itself among the listed phases, one from the Materials Project, and the Materials Project or the COD lists a sample in its space group.", "No moments survive from a start with parallel spins.", "The band gap is indirect, from the zone-boundary point k = (0.5, 0.5, 0) to the zone-boundary point k = (0, 1, 0). The least direct gap lies at a point near k = (0, 0.84, 0). Here k is in the reciprocal axes of the conventional cell."]}, "run_times": {"relaxation_and_ground_state": ["The learned potential PET-MAD, first guess at the structure, which DFT may not use (46 atoms): 15 s on 4 vCPUs (AMD EPYC).", "r²SCAN single point, 2 runs (46 atoms): 18 s (16 k-points, spin-polarised) and 30 s (72 k-points) on 16 vCPUs (AMD EPYC).", "r²SCAN single point (46 atoms, 8 k-points): 29 s on 4 vCPUs (Intel Xeon).", "r²SCAN relaxation (46 atoms, 16 k-points, 8 steps): 23 s on 16 vCPUs (AMD EPYC).", "r²SCAN single point with band energies, 3 runs (46 atoms, 16 k-points): from 24 s (bands at 27 k-points) to 35 s (bands at 41 k-points) on 16 vCPUs (AMD EPYC), summing to 86 s.", "r²SCAN+SOC single point with band energies (46 atoms, 8 k-points, bands at 11 k-points): 80 s on 16 vCPUs (AMD EPYC).", "Together these used 66 vCPU-minutes."]}}